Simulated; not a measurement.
{"formula": "Hf2ZrN4", "space_group": "Cmcm", "property": "lattice thermal conductivity", "of": {"temperature_K": 600}, "method": {"name": "the phonons' Boltzmann equation with three-phonon, four-phonon and isotope scattering, and wave-like tunnelling between branches, on forces from r²SCAN", "program": "The DFT code, phono3py 4.13 and FourPhonon 1.3, with our own scripts for the force constants", "known_error": "In our test of r²SCAN near 300 K on 44 crystals that are bonded in three dimensions, it lay typically 13% above single crystals' measured values and 50% above polycrystals', and one in ten was off by a factor of 2."}, "notes": ["Hf and Zr are ordered here on sites with like surroundings, over which a real sample may mix them at random. The conductivity is the ordered model's. Scattering by disorder is left out, so the disordered alloy's may be several times lower, above all where it mixes unlike masses.", "The conductivity is a mean over directions, for the perfect lattice as it is at 0 K, whether or not that survives to this temperature.", "The force constants were fitted to the forces in 100 randomly displaced supercells, with Born charges found by perturbation theory with r²SCAN.", "The strongest bonds set the cubic forces' share, which says little of a loosely held atom.", "The carriers' medians are weighted by the heat that each mode carries, and that of the free path needn't be the product of the other two. These medians follow whichever modes still carry the heat, so more scattering can raise them.", "The carriers' speed along a direction is only its part that way, and the figures that name no direction are of the mean.", "Branches are counted from the lowest at each wavevector.", "The phonons' mesh has 650 wavevectors, and a listed mode's share of the heat is that of all its equivalent wavevectors together. The modes nearest Γ also stand for the longer waves that the mesh misses, so their shares, and those of the lowest frequencies, depend on the mesh. The four-phonon rates are sampled at random, so the lifetime and share of a mode that is scattered mostly that way can be far off.", "Tunnelling between branches is in the conductivity, and is left out of the shares of the heat and of the medians.", "Wavevectors q are in the reciprocal axes of the conventional cell.", "The values leave out spin–orbit coupling."], "caution": "The crystal's structure or ground state is in some doubt; see the notes after the results.", "values": {"conductivity_W_per_m_K": 5.9, "conductivity_by_axis_W_per_m_K": {"a": 8.9, "b": 4.6, "c": 4.0}, "isotopically_pure_conductivity_W_per_m_K": 5.9, "conductivity_in_100_nm_grains_W_per_m_K": 4.9, "conductivity_by_axis_within_one_100_nm_grain_W_per_m_K": {"a": 8.0, "b": 3.4, "c": 3.2}, "frequency_below_which_heat_is_carried_in_100_nm_grains_cm-1": {"50%": 120, "90%": 285}, "percent_of_heat_by_the_lowest_three_branches_in_100_nm_grains": 27, "lattice_thermal_diffusivity_mm2_per_s": 1.8, "isochoric_heat_capacity_MJ_per_m3_K": 3.2, "heat_carriers": {"median_free_path_nm": 6.5, "median_speed_km_per_s": 2.9, "median_lifetime_ps": 2.5, "percent_of_heat_capacity_that_carries_half_the_heat": 3.6}, "heat_carriers_along_the_best_direction": {"median_speed_km_per_s": 2.8, "median_lifetime_ps": 2.2, "percent_of_heat_capacity_that_carries_half_the_heat": 3.4}, "heat_carriers_along_the_worst_direction": {"median_speed_km_per_s": 1.9, "median_lifetime_ps": 3.6, "percent_of_heat_capacity_that_carries_half_the_heat": 0.81}, "frequency_below_which_heat_is_carried_cm-1": {"50%": 104, "90%": 258}, "percent_of_heat_by_frequency_cm-1": {"0 to 50": 21, "50 to 100": 27, "100 to 150": 21, "150 to 200": 11, "200 to 250": 8, "250 to 300": 4, "300 to 350": 1, "350 to 400": 1, "400 to 450": 2, "over 450": 4}, "percent_of_heat_by_branch": {"1": 11, "2": 13, "3": 12, "4": 9, "5": 6, "6": 4, "7 to 42": 45}, "modes_that_carry_the_most_heat": [{"branch": 3, "at": "q = (0, 1/5, 0)", "equivalent_wavevectors": 2, "frequency_cm-1": 45, "speed_km_per_s": 6.9, "lifetime_ps": 43, "percent_of_heat": 4.9}, {"branch": 3, "at": "q = (0, 0, 1/5)", "equivalent_wavevectors": 2, "frequency_cm-1": 38, "speed_km_per_s": 5.7, "lifetime_ps": 30, "percent_of_heat": 2.4}, {"branch": 2, "at": "q = (1/13, 1/5, 0)", "equivalent_wavevectors": 4, "frequency_cm-1": 45, "speed_km_per_s": 4.3, "lifetime_ps": 20, "percent_of_heat": 1.9}, {"branch": 2, "at": "q = (0, 1/5, 1/5)", "equivalent_wavevectors": 4, "frequency_cm-1": 31, "speed_km_per_s": 3.2, "lifetime_ps": 40, "percent_of_heat": 1.8}, {"branch": 4, "at": "q = (1/13, 0, 1/5)", "equivalent_wavevectors": 4, "frequency_cm-1": 66, "speed_km_per_s": 6.2, "lifetime_ps": 7.9, "percent_of_heat": 1.6}, {"branch": 4, "at": "q = (1/13, 0, 0)", "equivalent_wavevectors": 2, "frequency_cm-1": 61, "speed_km_per_s": 7.0, "lifetime_ps": 9.3, "percent_of_heat": 1.6}, {"branch": 2, "at": "q = (1/13, 0, 1/5)", "equivalent_wavevectors": 4, "frequency_cm-1": 40, "speed_km_per_s": 4.0, "lifetime_ps": 15, "percent_of_heat": 1.2}, {"branch": 2, "at": "q = (1/13, 1/5, 1/5)", "equivalent_wavevectors": 8, "frequency_cm-1": 53, "speed_km_per_s": 3.7, "lifetime_ps": 9.3, "percent_of_heat": 1.1}], "heat_capacity_weighted_anharmonic_linewidth_percent_of_frequency": 3.9, "cubic_forces_at_classical_thermal_displacements_percent_of_harmonic": 17, "four_phonon_percent_of_heat_carrying_phonons_scattering": 17, "tunnelling_percent_of_conductivity": 12}, "structure": {"cell": {"a": 3.105, "b": 10.362, "c": 10.425}, "sites": [["Hf", "8f", 0, 0.3684, 0.0726], ["Zr", "4c", 0, 0.1151, 0.25], ["N", "4a", 0, 0, 0], ["N", "4c", 0, 0.4726, 0.25], ["N", "8f", 0, 0.27, 0.6205]], "relaxed_in": "r²SCAN", "starting_structure": "a calculated one from the Open Quantum Materials Database"}, "ground_state": {"method": "r²SCAN", "program": "dft", "energy_above_hull_meV_per_atom": 0, "magnetic_order": "none"}, "notes_on_the_results": {"notes": ["The conductivity would be 22% higher without four-phonon scattering, and 2% lower in the relaxation-time approximation.", "Our own correction for the longest sound waves, which phono3py's mesh samples poorly, gives 8% of the conductivity.", "The grains' walls are taken to scatter every phonon. The conductivity in grains includes 0.71 W/(m K) of tunnelling, which was calculated again with the walls' scattering added to the modes' widths. The values by axis within one grain include tunnelling.", "Tunnelling isn't calculated again for the mean values without four-phonon scattering and with one isotope of each element, but is held at 0.71 W/(m K).", "By the fitted force constants, the lowest optical mode at Γ is 48 cm⁻¹, moving the atoms mostly along a, with 95% of its kinetic energy on Hf; and the lowest mode of the waves that double the cell, at q = (0, 0, 1/2), is 37 cm⁻¹, moving the atoms mostly along a, with 84% of its kinetic energy on Hf. Under 40 cm⁻¹ the fit can be off by tens of cm⁻¹, and can hide a weak instability. A mode can be low because its atoms are heavy, so these shares needn't show which atom is held most loosely.", "A separate calculation of its harmonic spectrum, by frozen waves, found no imaginary mode at its own wavevectors.", "The remaining notes are on the crystal's structure and ground state.", "In r²SCAN, a gap as narrow as this crystal's is often half the real one, or less."]}, "run_times": {"this_property": ["Drawing of randomly displaced supercells: 2 s on 4 vCPUs (AMD EPYC).", "r²SCAN single point, 65 runs: from 56 s (42 atoms, 48 k-points) to 6.8 min (70 atoms, 48 k-points) on 4 vCPUs, summing to 3.0 h.", "r²SCAN single point, 35 runs: from 18 s (42 atoms, 45 k-points) to 1.9 min (70 atoms, 45 k-points) on 16 vCPUs, summing to 25 min.", "r²SCAN single point, 4 runs: from 4 s (56 atoms, 36 k-points) to 5 s (70 atoms, 45 k-points) on one H100 GPU, summing to 17 s.", "r²SCAN DFPT permittivity and Born charges with their ground state (14 atoms, 240 k-points, further k-points of its own for the field's response): 4.7 min on 4 vCPUs (Intel Xeon 6975P-C).", "phono3py and FourPhonon, phonon Boltzmann transport with three-phonon scattering and randomly sampled four-phonon processes, after a fit of force constants to given forces (14 atoms, 650 three-phonon q-points): 4.8 min on 16 vCPUs (AMD EPYC).", "Together these used 20 vCPU-hours and 17 s of an H100."]}}